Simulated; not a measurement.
{"formula": "La4BiSb2", "space_group": "I-42d", "property": "magnetic moments under pressure", "method": {"name": "r²SCAN+rVV10, from cells of slightly less and more volume with the shape and atoms relaxed, at 0 K", "program": "dft", "known_error": "In our tests of r²SCAN on three strongly magnetic metals, the net moment's fall with pressure was within 12% of the measured one in two of them, but three times too small in YFe₂, and in 29 crystals whose d ln m/d ln V was 1 or more, another meta-GGA found no magnetic order in half, and typically differed by a factor of two in the rest."}, "notes": ["The values leave out spin–orbit coupling."], "caution": "The crystal's structure or ground state is in some doubt; see the notes after the results.", "values": {"log_moment_slope_with_log_volume": 19.5, "hydrostatic_bulk_modulus_GPa": 50.2}, "structure": {"cell": {"a": 9.748, "c": 9.721}, "sites": [["La", "16e", 0.0706, 0.1762, 0.308], ["Bi", "4a", 0, 0, 0], ["Sb", "8d", 0.3718, 0.25, 0.125]], "relaxed_in": "r²SCAN+rVV10", "starting_structure": "a calculated one from the Alexandria database"}, "ground_state": {"method": "r²SCAN+rVV10", "program": "dft", "energy_above_hull_meV_per_atom": 10, "magnetic_order": "ferromagnetic", "kind_of_order_is_decided_in_this_method": false}, "notes_on_the_results": {"notes": ["With 2% less and more volume (steps of 0.02 in ln V), and the shape and atoms relaxed, in the same magnetic order, the pressure changes by +1.05 and −0.95 GPa, which is a bulk modulus of 50.2 GPa. Each 1% of volume changes a by 0.33% and c by 0.35%.", "The integral of the spin density's size, which is 0.22 μB per atom, changes by −42.99% when squeezed and by +35.04% when stretched, so d ln m/d ln V is 19.51. The net moment changes by −0.623 and +0.500 μB per formula unit.", "The remaining notes are on the crystal's structure and ground state.", "The magnetic order is undecided, since the lowest states are too close to rank with confidence. DFT often gives a metal weak moments that the real one lacks, so this one's may not be real."]}, "run_times": {"this_property": ["r²SCAN+rVV10 relaxation in a fixed cell, 5 runs (14 atoms, 192 k-points, spin-polarised): from 53 s (1 step) to 2.1 min (4 steps) on 16 vCPUs (AMD EPYC), summing to 7.8 min."]}}